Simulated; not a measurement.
{"formula": "Li2Mn3PuS6", "space_group": "C2/m", "property": "Bader charges", "method": {"name": "r²SCAN, with Bader's analysis of the density", "program": "our DFT code", "known_error": "In our tests on over 100 crystals, our DFT code's and VASP's mean charges of an element differed by 0.01 e in the median, and by about 0.3 e at most, in perchlorates, where our DFT code's match a calculation with all the electrons."}, "notes": ["A Bader charge is not an oxidation state: in a salt it's usually smaller, and in an alloy it also counts how the atoms share the space.", "Our own script averages the atoms' charges, and gives any maximum of the density on a bond between two like atoms of a non-metal or metalloid to those atoms.", "The values leave out spin–orbit coupling.", "The remaining notes are on the crystal's structure and ground state.", "A partly filled 5f shell has several states in r²SCAN, and a calculation can end in one that is up to 0.1 eV per atom above the lowest, with another gap and another ranking of the magnetic orders.", "r²SCAN puts the filled 5f levels of plutonium too high and the empty ones too low, so the real gap may be much wider than r²SCAN's.", "r²SCAN can choose the wrong magnetic order, or give one to a crystal that really has none."], "caution": "The crystal's structure or ground state is in some doubt; see the notes after the results.", "values": {"mean_charges_e": {"Li": 0.9, "Mn": 1.3, "Pu": 1.89, "S": -1.27}, "mean_basin_volumes_Å3": {"Li": 3.8, "Mn": 11.2, "Pu": 18.5, "S": 26.4}}, "structure": {"cell": {"a": 6.41, "b": 11.106, "c": 6.491, "beta": 109.29}, "sites": [["Li", "4g", 0, 0.1671, 0], ["Mn", "2c", 0, 0, 0.5], ["Mn", "4h", 0, 0.3342, 0.5], ["Pu", "2b", 0, 0.5, 0], ["S", "4i", 0.2514, 0, 0.2625], ["S", "8j", 0.2458, 0.1679, 0.7347]], "relaxed_in": "r²SCAN", "starting_structure": "a calculated one from the Alexandria database"}, "ground_state": {"method": "r²SCAN", "program": "our DFT code", "energy_above_hull_meV_per_atom": 3, "magnetic_order": "antiferromagnetic"}, "notes_on_the_results": {"notes": ["The remaining notes are on the crystal's structure and ground state.", "The ground state's moments on plutonium are the spins alone, without the orbital moments that spin–orbit coupling brings. The real moments on plutonium, and their order, may be quite different, or they may vanish."]}, "run_times": {"this_property": ["Our DFT code, r²SCAN single point with Bader charges (24 atoms, 96 k-points, spin-polarised): 85 s on 16 vCPUs (Intel Xeon)."]}}